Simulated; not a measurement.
{"formula": "RhZn4Ga", "space_group": "C2/c", "property": "optical response and colour of a metal", "method": {"name": "r²SCAN", "program": "dft", "known_error": "In our tests on 21 metals, its reflectance near 633 nm missed the measured one by 4 percentage points in the median, but by 19 to 28 in copper, TiN and AuAl₂, and in an earlier test by 38 in VN."}, "notes": ["The spectrum is that of independent particles, without local fields or spin–orbit coupling. The free electrons' damping isn't calculated, but taken as 0.1 eV. The transitions between bands are smeared by 0.1 eV, and their lifetimes, which would smooth peaks and dips, are left out.", "A reflectance is a flat surface's at normal incidence, and the colour is that of its mirror reflection in daylight. They and ε are means over polarisations. The film is free-standing and has that mean ε, and the sunlight is AM1.5G. The sphere is far smaller than the wavelength, and a value for a range is a mean over photon energy. The dip is the lowest clear local minimum from 390 to 750 nm, and its place is only rough.", "The lowest plasmon is taken as the first energy at which ε₁ rises through zero with an ε₂ under 2, or under 5 if that zero is sharp. The strongest peak of energy loss can lie far higher. Over 8 eV ε₁ often grazes zero, so the plasmon can be many eV wide, and another zero could have counted. Its energy hasn't been tested against measurement."], "structure": {"cell": {"a": 5.032, "b": 14.378, "c": 4.752, "beta": 92.64}, "sites": [["Rh", "4e", 0, 0.1375, 0.25], ["Zn", "8f", 0.2343, 0.0286, 0.6296], ["Zn", "8f", 0.2479, 0.2014, 0.7581], ["Ga", "4e", 0, 0.6289, 0.25]], "relaxed_in": "r²SCAN", "starting_structure": "a calculated one from the Alexandria database"}, "values": {"unscreened_plasma_energy_of_free_electrons_eV": 3.74, "least_unscreened_plasma_energy_over_polarisations_eV": 3.61, "polarisation_of_plasmon_and_onset": "none, as they are those of the mean ε", "lowest_plasmon_eV": 14.47, "interband_onset_eV": null, "reflectance_percent": {"450 nm": 53, "550 nm": 59, "633 nm": 60, "650 nm": 60}, "permittivity_at_633_nm": {"ε1": 0.88, "ε2": 29}, "dip_in_reflectance": {"wavelength_nm": 440, "reflectance_percent": 53}, "interband_ε2": {"0.5 eV": 67, "0.75 eV": 42, "1 eV": 39, "1.25 eV": 35, "1.5 eV": 32, "2 eV": 29, "3 eV": 22, "5 eV": 8.4}, "colour_CIELAB": {"L*": 81, "a*": 0, "b*": 4, "C*": 4}, "sunlight_absorbed_by_an_opaque_piece_percent": 40, "daylight_through_a_10_nm_film_percent": 17, "width_of_hyperbolic_range_eV": 0.0, "absorption_of_a_small_sphere_in_water_um2_per_um3": {"400 to 700 nm": 11, "700 to 1350 nm": 3.9}, "mean_interband_ε2_from_800_to_2500_nm": 40}, "ground_state": {"method": "r²SCAN", "program": "dft", "energy_above_hull_meV_per_atom": 77, "magnetic_order": "none"}, "notes_on_the_results": {"notes": ["The free electrons' plasma energy is 3.74 eV (3.9 along c, 3.7 along a and 3.6 along b). The mean ε₁ first rises through zero at 0.77 eV, but with an ε₂ of 45 that is too damped to count as a plasmon. The lowest zero that is sharp, or has little loss, is the plasmon at 14.47 eV.", "The mean ε₂ of the transitions between bands is already over 1 at 0.3 eV, the lowest energy that is looked at, so no onset is given. A clear window, in which it stays under 1 just above the plasmon, is looked for only where the plasmon lies under 5 eV.", "At 633 nm, by axis, ε is −5.1 + 29i along b, −0.14 + 29i at 19° from c and 7.9 + 30i at 22° from a. Depending on the polarisation, the reflectance runs from 57 to 63%, a contrast of 6 points.", "The absorption of a small sphere of it in water has no strong, clear peak between 0.5 and 5 eV, but rises to 56 μm² per μm³ by 5 eV. The sphere's plasmon needs ε₁ near −3.5 and a small ε₂.", "From 1.55 eV to 3.10 eV, ε₁ is negative for one polarisation and positive for another, and that is the widest of several such stretches. But to count as hyperbolic it has to be larger in size than ε₂ in both, and no such range is 0.05 eV wide. Within that stretch it comes nearest at 2.04 eV, where ε is −6.0 + 27i along b and 6.6 + 30i at 18° from a."]}, "run_times": {"this_property": ["r²SCAN single point with independent-particle optics (12 atoms, 360 k-points, 144 bands, k·p interpolation between the k-points): 99 s on 16 vCPUs (Intel Xeon)."]}}